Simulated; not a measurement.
{"formula": "AuAsSe", "space_group": "Pca2_1", "property": "Bader charges", "method": {"name": "r²SCAN+rVV10, with Bader's analysis of the density", "program": "our DFT code", "known_error": "In our tests on over 100 crystals, our DFT code's and VASP's mean charges of an element differed by 0.01 e in the median, and by about 0.3 e at most, in perchlorates, where our DFT code's match a calculation with all the electrons."}, "notes": ["A Bader charge is not an oxidation state: in a salt it's usually smaller, and in an alloy it also counts how the atoms share the space.", "Our own script averages the atoms' charges, and gives any maximum of the density on a bond between two like atoms of a non-metal or metalloid to those atoms.", "The values leave out spin–orbit coupling.", "The remaining notes are on the crystal's structure and ground state.", "The crystal lies 16 meV per atom above another structure of this formula, one from our own calculations in space group Pbca."], "caution": "The crystal's structure or ground state is in some doubt; see the notes after the results.", "values": {"mean_charges_e": {"Au": -0.08, "As": 0.34, "Se": -0.26}, "mean_basin_volumes_Å3": {"Au": 23.0, "As": 21.9, "Se": 25.1}}, "structure": {"cell": {"a": 8.079, "b": 5.978, "c": 5.791}, "sites": [["Au", "4a", 0.0025, 0.2413, 0], ["As", "4a", 0.1003, 0.1348, 0.3932], ["Se", "4a", 0.0964, 0.6386, 0.1003]], "relaxed_in": "r²SCAN+rVV10", "starting_structure": "a calculated one from the Open Quantum Materials Database"}, "ground_state": {"method": "r²SCAN+rVV10", "program": "our DFT code", "energy_above_hull_meV_per_atom": 16, "magnetic_order": "none"}, "notes_on_the_results": {"notes": ["The remaining notes are on the crystal's structure and ground state.", "In r²SCAN+rVV10, a gap as narrow as this crystal's is often half the real one, or less."]}, "run_times": {"this_property": ["Our DFT code, r²SCAN+rVV10 single point with Bader charges (12 atoms, 150 k-points): 51 s on 4 vCPUs (AMD EPYC)."]}}